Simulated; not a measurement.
{"formula": "NaMnInBr4", "space_group": "P2_1/m", "property": "orbital make-up of the electronic states", "method": {"name": "r²SCAN+U+rVV10 (U = 1.7 eV on Mn), with Löwdin's projections of the states", "program": "our DFT code", "known_error": "In our tests on eleven compounds of Cr to Ni, VASP's U, which acts on other orbitals than our DFT code's, gave the d states 1 to 9 points more of the valence edge, in one made the lowest empty state another band's, and moved the d states' centre up by up to 0.4 eV and the anion's p down by up to 0.6 in the five where those were compared, while another choice of orbitals often changes a share by 10 to 60% of itself."}, "notes": ["Our DFT code projects the states on free atoms' orbitals, made orthogonal by Löwdin's method, and our own script averages over energy, so counts and shares are approximate.", "A shell's centre is the mean energy of the middle 80% of its filled states, over all its element's atoms, and its marks are the means around their 10% and 90% points. Its count includes its share of the bonds, so a formally empty shell has one too.", "Energies are from the valence-band top, and states are counted down to −12 eV, or −17 for In 5s, In 5p and Br 4p. A shell may have gaps between its marks, so its centre is a mean and needn't be a level. Weight in a distant band can pull a mark far out, and the centre too.", "The U lowers the filled states of the shell that it acts on and raises the empty ones, so these figures depend on its size.", "The shares of the highest filled and the lowest empty state are means over any states that are degenerate with them. Those within 0.3 eV can differ, since a flatter band nearby can outweigh that state.", "The rest of the states lies in shells that aren't named, such as most elements' outer s, or in no orbital, as between the atoms. Most metals' empty p shells aren't projected on, so their neighbours' counts and shares take in part of that weight.", "These states are calculated without spin–orbit coupling, which would split Br 4p and In 5p.", "The remaining notes are on the crystal's structure and ground state.", "In our tests on five chlorides and bromides, the gap in r²SCAN with a U was up to 1.5 eV too narrow.", "r²SCAN+U+rVV10 can choose the wrong magnetic order, or give one to a crystal that really has none."], "values": {"filled_shells": {"Mn 3d": {"electrons_per_atom": 5.2, "centre_eV": -3.44, "lower_mark_eV": -4.3, "upper_mark_eV": -1.3}, "In 5s": {"electrons_per_atom": 2.0, "centre_eV": -2.23, "lower_mark_eV": -4.6, "upper_mark_eV": -0.3}, "In 5p": {"electrons_per_atom": 0.8, "centre_eV": null, "lower_mark_eV": null, "upper_mark_eV": -1.7}, "Br 4p": {"electrons_per_atom": 5.6, "centre_eV": -2.2, "lower_mark_eV": -3.9, "upper_mark_eV": -1.0}}, "shares_within_0.3_eV_of_the_valence_band_top_percent": {"Br 4p": 54, "In 5s": 38, "Mn 3d": 5, "the rest": 2}, "shares_within_0.3_eV_of_the_conduction_band_bottom_percent": {"In 5p": 50, "Mn 3d": 25, "Br 4p": 8, "the rest": 17}, "shares_of_the_highest_filled_state_percent": {"Br 4p": 56, "In 5s": 37, "Mn 3d": 5, "the rest": 1}, "shares_of_the_lowest_empty_state_percent": {"In 5p": 51, "Mn 3d": 19, "Br 4p": 7, "the rest": 23}}, "structure": {"cell": {"a": 7.051, "b": 7.345, "c": 8.708, "beta": 107.26}, "sites": [["Na", "2e", 0.2243, 0.25, 0.0605], ["Mn", "2e", 0.7666, 0.25, 0.1799], ["In", "2e", 0.229, 0.25, 0.5551], ["Br", "2e", 0.5364, 0.25, 0.9007], ["Br", "2e", 0.5729, 0.25, 0.3769], ["Br", "4f", -0.0117, 0.0076, 0.774]], "relaxed_in": "r²SCAN+U+rVV10 (U = 1.7 eV on Mn)", "starting_structure": "a calculated one from the Alexandria database"}, "ground_state": {"method": "r²SCAN+U+rVV10", "program": "our DFT code", "energy_above_hull_meV_per_atom": 75, "magnetic_order": "antiferromagnetic"}, "notes_on_the_results": {"notes": ["Part of In 5p lies far down, among the s bands, which pull its lower mark down to −14.5 eV, and can pull its centre too, which comes out at −4.64 eV, so neither is given as a value."]}, "run_times": {"this_property": ["Our DFT code, r²SCAN+U+rVV10 single point with density of states (28 atoms, 36 k-points, 280-point k-mesh for the density of states, spin-polarised): 2.7 min on 16 vCPUs (Intel Xeon)."]}}